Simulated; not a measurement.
{"molecule": "BF2Br", "what": "The cross section and rate for the ionisation of bromodifluoroborane by electrons, with its polarisability, in the gas", "formula": "BBrF2", "about": "Each species is calculated as one molecule in vacuum, in its lowest form found. Molecules are chosen to fill series, and some have never been made.", "series": ["The ions of MF2Br, in the gas", "The ions of BBrX2, in the gas", "The ions of BF2X, in the gas", "The ions of BFₙBr, in the gas", "The ions of BF₃₋ₙBrₙ, in the gas"], "method": {"structure": "The lowest form found of the neutral, a singlet, from starts that the learned potential OrbMol-v2 proposed. It was relaxed in ωB97X-D3(BJ), in PySCF.", "cross_section": "The binary-encounter-Bethe (BEB) model of Kim and Rudd (Phys. Rev. A 50, 3954), a formula with no fitted constant, on the binding and kinetic energies of Hartree–Fock orbitals from PySCF 2.15.1. Those are in def2-TZVP. The level with the largest share (94%) of the orbital that ωB97X-D3(BJ)'s ion lacks is moved to ωB97M-V's vertical ionisation energy, as is any that lies above that, and the others keep Hartree–Fock's energies, which are often too deep. The rates depend strongly on those levels, so they're rougher than the peak. It's the total over all the ions that a collision gives, but leaves out excitation followed by autoionisation. Orbitals of like energies are listed together. Atoms beyond Ne have that basis uncontracted, and SBKJC core potentials, after Huo and Kim (Chem. Phys. Lett. 319, 576). Ionisation from those cores is left out.", "on_G₀W₀'s_levels": "The same sum, on ωB97X-D3(BJ)'s orbitals in that basis, with their binding energies from PySCF's G₀W₀ (density-fitted, by analytic continuation), and with no level moved. Each estimates a band of the photoelectron spectrum, without spin–orbit coupling, though beyond about 20 eV a real band often breaks up into satellites. Levels that DFT puts deeper than 40 eV only keep DFT's energies, and are marked so. A level's make-up is Löwdin's, in the free atoms' orbitals.", "dipole_and_polarisability": "ωB97M-V without its VV10 term, in PySCF, with all electrons in x2c-TZVPPall and diffuse functions. The polarisability is the electronic part alone, from the dipole in small static fields."}, "checks_against_measurements": ["On 13 measured peak cross sections of main-group molecules (etchants, CO2 and halides of Si, Ga, Ge and Sn), BEB on Hartree–Fock's levels is off by a mean of 1.54 Å² (20.6%), and it misses the limits that were set beforehand (20% in values, 50% in their differences, and 85% of those with the right sign). Its mean signed error is -9.8%, and its largest is 3.71 Å². Its differences between related molecules are 38% off, and 10 of the 11 that are clearly not zero have the right sign. On those 13, BEB on G₀W₀'s levels is off by 22.7%, and misses the limits too. On 7 more (alcohols, oxides of nitrogen and C2H2), which are too few to judge, the two are off by 12.5% and 20.6%, or 16.1% and 19.5% with a rough value for SiMe4.", "The rates, and the cross sections away from the peak, aren't checked.", "On 240 measured photoelectron bands up to 20 eV, of 50 small closed-shell molecules with no metal (matched in order), G₀W₀ is off by a mean of 0.24 eV (1.6%) and at most 1.0 eV, which passes the limit of 3% that was set beforehand. On 58 measured first bands of closed shells, many with heavy atoms, G₀W₀ is off by a mean of 0.15 eV (1.3%) and at most 0.5 eV, which passes the limit of 3% that was set beforehand. Radicals' aren't checked.", "On 16 measured polarisabilities (of hydrides, halides, three metallocenes and OsO4), ωB97M-V is off by a mean of 0.31 Å³ (3.6%), which passes the limit of 6% that was set beforehand, as do its trends. Its mean signed error is -2.2%, and its largest is 0.93 Å³. Its differences between related molecules are 11% off, and 23 of the 23 that are clearly not zero have the right sign."], "vertical_ionisation_energy_eV": {"ωB97M-V": 11.68, "PBE0-D3(BJ)": 11.7, "r²SCAN-D4": 11.66, "B2GP-PLYP-D3(BJ)": 11.73, "CCSD(T)": 11.79}, "Hartree–Fock_orbitals_[binding_eV,kinetic_eV,electrons]": [[12.1, 20.3, 2, "moved to the ionisation energy"], [12.4, 19.3, 2], [15.0, 34.6, 2], [18.6, 87.8, 4], [20.3, 73.4, 4], [21.5, 80.7, 2], [23.0, 79.7, 2], [29.3, 15.3, 2], [45.1, 103.0, 4], [211.8, 296.8, 2], [716.8, 1013.3, 4]], "BEB_cross_section_Å²": {"12 eV": 0.0355, "15 eV": 0.653, "20 eV": 1.84, "30 eV": 3.94, "50 eV": 5.94, "70 eV": 6.56, "100 eV": 6.62, "200 eV": 5.57, "500 eV": 3.46, "1000 eV": 2.15}, "its_peak": {"eV": 87, "Å²": 6.66}, "BEB_rate_coefficient_for_Maxwellian_electrons_m³_per_s": {"kT = 2 eV": {"value": 8.5e-17, "with_the_methods'_highest_and_lowest_ionisation_energies": [8.2e-17, 8.5e-17]}, "kT = 3 eV": {"value": 8.7e-16, "with_the_methods'_highest_and_lowest_ionisation_energies": [8.4e-16, 8.7e-16]}, "kT = 5 eV": {"value": 6.6e-15, "with_the_methods'_highest_and_lowest_ionisation_energies": [6.5e-15, 6.6e-15]}, "kT = 10 eV": {"value": 3.9e-14, "with_the_methods'_highest_and_lowest_ionisation_energies": [3.9e-14, 3.9e-14]}}, "on_G₀W₀'s_levels": {"G₀W₀_levels_[binding_eV,kinetic_eV,electrons,make-up]": [[11.8, 22.2, 2, "94% Br 4p"], [12.0, 21.0, 2, "91% Br 4p"], [14.3, 44.6, 2, "57% Br 4p, 30% F 2p"], [16.4, 88.9, 4, "98% F 2p"], [18.2, 63.7, 2, "69% F 2p"], [18.2, 71.7, 2, "81% F 2p"], [19.5, 82.0, 2, "88% F 2p"], [20.8, 81.1, 2, "79% F 2p"], [25.3, 15.4, 2, "78% Br 4s"], [38.6, 106.2, 2, "83% F 2s"], [39.5, 100.7, 2, "79% F 2s"], [190.9, 296.4, 2, "99% B 1s", "DFT's"], [675.0, 1012.8, 4, "100% F 1s", "DFT's"]], "BEB_cross_section_Å²": {"12 eV": 0.025, "15 eV": 0.702, "20 eV": 2.06, "30 eV": 4.44, "50 eV": 6.63, "70 eV": 7.29, "100 eV": 7.34, "200 eV": 6.16, "500 eV": 3.81, "1000 eV": 2.36}, "its_peak": {"eV": 86, "Å²": 7.39}, "BEB_rate_coefficient_for_Maxwellian_electrons_m³_per_s": {"kT = 2 eV": 9.1e-17, "kT = 3 eV": 9.4e-16, "kT = 5 eV": 7.3e-15, "kT = 10 eV": 4.4e-14}, "agreement": "Its first level, at 11.76 eV, is within 1% of ωB97M-V's vertical ionisation energy without its spin–orbit shift. Its peak is 11% above that on Hartree–Fock's levels, and its rate at kT = 3 eV is 9% above theirs."}, "in_ωB97M-V": {"dipole_moment_D": 0.31, "mean_polarisability_Å³": 5.31}, "atoms_in_ωB97X-D3(BJ)_Å": "B 0.000 0.000 0.000; F -0.378 -1.175 -0.456; F -0.479 1.089 -0.560; Br 1.223 0.123 1.453", "run_times": ["ωB97X-D3(BJ) relaxations of a neutral species, with its vibrations, and its single points in four functionals and with spin–orbit coupling, and its ions at that structure, its Hartree–Fock orbitals and its dipole in small fields, in PySCF (4 atoms): 136 s on 4 vCPUs (AMD EPYC).", "ωB97X-D3(BJ) single points of a neutral and its cation, with the neutral's Hartree–Fock orbitals and G0W0 levels, in PySCF (4 atoms): 24 s on 4 vCPUs (AMD EPYC)."]}